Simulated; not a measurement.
{"formula": "RbMnUSe3", "space_group": "Cmcm", "property": "magnetic ground state among collinear orders", "method": {"name": "r²SCAN+rVV10", "program": "dft", "known_error": "On compounds of Ce, Yb and the actinides in our tests, it told rightly whether a magnet has a net moment or is an antiferromagnet in 29 of 41, and gave moments to 30 of 43 that have no magnetic order. Its competing phases and elements may have used any of our builds. Put on one zero, their energies agreed within 0.13 meV per atom in nine of ten, but about one magnetic run in fifty ended in another state."}, "notes": ["The moments are spins alone, and a site's is that within a sphere whose radius is about 0.4 of its atom's shortest bond.", "A label such as Se1 counts that element's sites, in the structure's order.", "The values with spin–orbit coupling rest on a further run, with no atom moved and the spins started along c. All the others leave it out. A small change in an actinide's spin doesn't show that the coupling matters little.", "A partly filled 5f shell has several states in r²SCAN, and a calculation can end in one that is up to 0.1 eV per atom above the lowest, with another gap and another ranking of the magnetic orders.", "The moments on uranium are the spins alone, without the orbital moment, which opposes the spin and is usually as large or larger. The real moments on uranium, and their order, may be quite different, or they may vanish.", "The fillings of the 5f orbitals in these states weren't compared, so some of the difference between them may not be a coupling of the spins.", "Without a U, r²SCAN+rVV10 can turn an insulating sulfide or selenide with moments into a metal, as r²SCAN did GaV₄S₈ in our tests, though most such metals had no gap in HSE06 either.", "r²SCAN+rVV10 can give a metal moments that are too large, or that the real one lacks, and can choose the wrong order."], "caution": "Some of these results are doubtful; see the notes after them.", "structure": {"cell": {"a": 4.18, "b": 15.022, "c": 11.094}, "sites": [["Rb", "4c", 0, 0.2596, 0.25], ["Mn", "4c", 0, 0.5398, 0.25], ["U", "4a", 0, 0, 0], ["Se", "4c", 0, 0.9408, 0.25], ["Se", "8f", 0, 0.3717, 0.5608]], "relaxed_in": "r²SCAN+rVV10", "starting_structure": "a calculated one from the Open Quantum Materials Database"}, "values": {"magnetic_order": "ferrimagnetic", "kind_of_order_is_decided_in_this_method": false, "net_moment_μB_per_formula_unit": 2.0, "magnetisation_T": 0.13, "site_moments_μB": {"Mn": 4.04, "U": -2.41, "Se1": 0.06, "Se2": 0.05}, "spin_polarisation_at_fermi_level_percent": -100, "whole_band_gap_of_the_insulating_spin_eV": 2.41, "with_spin_orbit": {"sizes_of_spin_moments_μB": {"Mn": 4.03, "U": 2.27}, "net_spin_moment_μB_per_formula_unit": 2.1}, "without_it_on_the_same_k_points": {"sizes_of_spin_moments_μB": {"Mn": 4.04, "U": 2.42}, "net_spin_moment_μB_per_formula_unit": 2.0}, "list_of_orders": [{"order": "spins opposed in all of the Mn–U pairs at 3.58 Å, none of the U–U pairs at 5.65 Å, none of the Mn–Mn pairs at 5.77 Å and none of the Mn–U pairs at 7.42 Å", "energy_meV_per_magnetic_atom": -108}, {"order": "the ground state's order (spins opposed in all of the Mn–U pairs at 3.58 Å, none of the U–U pairs at 5.65 Å, none of the Mn–Mn pairs at 5.77 Å and all of the Mn–U pairs at 7.42 Å)", "energy_meV_per_magnetic_atom": -108}, {"order": "spins opposed in half of the Mn–U pairs at 3.58 Å, none of the U–U pairs at 5.65 Å, all of the Mn–Mn pairs at 5.77 Å and all of the Mn–U pairs at 7.42 Å", "energy_meV_per_magnetic_atom": -78}, {"order": "spins opposed in half of the Mn–U pairs at 3.58 Å, all of the U–U pairs at 5.65 Å, all of the Mn–Mn pairs at 5.77 Å and half of the Mn–U pairs at 7.42 Å", "energy_meV_per_magnetic_atom": -73}, {"order": "parallel spins", "energy_meV_per_magnetic_atom": 0}]}, "ground_state": {"method": "r²SCAN+rVV10", "program": "dft", "energy_above_hull_meV_per_atom": 10}, "notes_on_the_results": {"notes": ["By their coarse meshes of k-points, the list's energies can be several meV off.", "The polarisation is averaged over about 0.1 eV, and is negative since it favours the minority spin.", "The magnetic order is undecided, since the lowest states are too close to rank with confidence. One of them has opposed spins and no net moment, and the values are for another. Spins are opposed in all of the Mn–U pairs at 3.52 Å and in none of the Mn–Mn pairs at 4.18 Å. The pairs that Se bridges at over 140° are U–Se–U at 5.55 Å (144°), all parallel.", "This is the lowest state found from ten collinear starts. The list's distances and energies, per Mn or U atom, are from rougher runs with fewer k-points, on the structure relaxed from parallel spins. With the two compared states relaxed and with the full k-points, this state lies 118 meV per Mn or U atom below parallel spins. The list leaves out further states, from −78 up.", "It is a half-metal, with its gap in the majority spin. r²SCAN puts the filled 5f levels of uranium too high and the empty ones too low, which can close a gap, and then makes its magnetic order and spin polarisation unreliable."]}}